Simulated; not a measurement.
{"formula": "Ra3TiTa2O9", "space_group": "P-1", "property": "effective masses", "method": {"name": "r²SCAN+U without spin–orbit coupling or phonons, as the bare bands' conductivity masses, averaged over each edge's carriers at 300 K", "program": "The DFT code and BoltzTraP2 26.3.1", "known_error": "We have no test on magnets, whose masses depend strongly on the functional and the U."}, "notes": ["A carrier's mass is the harmonic mean over directions.", "The distance to the next band is the least at one k-point, among the states within 0.1 eV of the edge.", "The moments are held in their order, which a real crystal may have lost at 300 K. Another order, even of nearly the same energy, can halve or double a heavy mass.", "These masses can depend strongly on the U, and with the same U two codes differed by a quarter in one of our tests. Real carriers in such a crystal may hop as small polarons, which are left out.", "The remaining notes are on the crystal's structure and ground state.", "Nearly all the compounds of Ra from which the hull is built are copies of like elements' compounds, so a missing competing phase is likelier than usual.", "r²SCAN+U can choose the wrong magnetic order, or give one to a crystal that really has none.", "A U can give moments to a compound with one d electron that really has none, as it does the metal SrVO₃, and VO₂, whose ions really pair.", "With a U, an order of the d orbitals can distort a crystal far more than it really does."], "caution": "Some of these results are doubtful; see the notes after them.", "structure": {"cell": {"a": 5.87, "b": 5.878, "c": 7.217, "alpha": 90.2, "beta": 90.25, "gamma": 119.73}, "sites": [["Ra", "1a", 0, 0, 0], ["Ra", "2i", 0.3351, 0.6708, 0.3361], ["Ti", "1b", 0, 0, 0.5], ["Ta", "2i", 0.3327, 0.6655, 0.827], ["O", "1c", 0, 0.5, 0], ["O", "1d", 0.5, 0, 0], ["O", "1e", 0.5, 0.5, 0], ["O", "2i", 0.1724, 0.3461, 0.6782], ["O", "2i", 0.1724, 0.825, 0.6774], ["O", "2i", 0.3505, 0.176, 0.3214]], "relaxed_in": "r²SCAN+U (U = 1.4 eV on Ti)", "starting_structure": "a guess, made by putting other elements into another crystal's structure, with its cell estimated from like compounds, by learned potentials and a fit to DFT's volumes"}, "values": {"electron_mass_mₑ": 0.71, "electron_masses_by_direction_mₑ": {"at 8° from [111]": 0.59, "at 17° from b": 0.61, "at 22° from [11−1]": 1.1}, "electron_density_of_states_mass_mₑ": 0.71, "effective_density_of_conduction_states_at_300_K_per_cm3": 1.5e+19, "distance_to_the_next_conduction_band_of_its_spin_eV": 0.38, "hole_mass_mₑ": 2.9, "hole_masses_by_direction_mₑ": {"at 24° from [01−1]": 1.4, "at 14° from [011]": 4.0, "at 6° from the normal to the bc plane": 17}, "hole_density_of_states_mass_mₑ": 4.6, "effective_density_of_valence_states_at_300_K_per_cm3": 2.5e+20, "distance_to_the_next_valence_band_of_its_spin_eV": 0.04}, "ground_state": {"method": "r²SCAN+U", "program": "dft", "energy_above_hull_meV_per_atom": 0, "magnetic_order": "antiferromagnetic"}, "notes_on_the_results": {"notes": ["The gap of these bands, 0.39 eV, is well under HSE06's, 0.70, but HSE06 can overstate the gaps of such compounds, so either may be the nearer.", "The real crystal may be a metal, without these band edges.", "The magnetic cell is twice as large as the crystal's primitive cell. That folds the bands, so the next band can be the same one, brought from another wavevector.", "The remaining notes are on the crystal's structure and ground state.", "The crystal's structure is within 0.1 Å of space group P-3m1.", "The crystal's relaxation began in space group P-3m1 with 15 atoms in the primitive cell, and didn't keep that symmetry."]}, "run_times": {"this_property": ["r²SCAN+U single point with band energies, 6 runs (30 atoms, 90 k-points, spin-polarised): from 95 s (bands at 1 k-point) to 6.7 min (bands at 267 k-points) on 16 vCPUs (Intel Xeon), summing to 29 min.", "BoltzTraP2, band interpolation and Boltzmann transport (30 atoms, 8 bands, 585 irreducible k-points): 6 s on 4 vCPUs (AMD EPYC).", "Together these used 7.7 vCPU-hours."]}}